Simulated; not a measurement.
{"formula": "AgBi2RhO6", "space_group": "R3", "property": "dielectric response", "method": {"name": "r²SCAN perturbation theory, at 0 K", "program": "dft", "known_error": "In our tests against measurements, in r²SCAN, electronic permittivities were typically 5% off (81 crystals)."}, "notes": ["The remaining notes are on the crystal's structure and ground state.", "r²SCAN puts Cu's and Ag's filled d levels too high, so such a compound's gap is typically 0.8 to 1.5 eV too narrow, and can close."], "caution": "Some of these results are doubtful; see the notes after them.", "values": {"static_permittivity": null, "electronic_permittivity": null, "ionic_permittivity": null, "refractive_index": null, "principal_refractive_indices": null, "birefringence": null, "reflectance_below_the_gap": null, "electronic_polarisability_Å3_per_formula_unit": null, "static_permittivity_tensor": null, "electronic_permittivity_tensor": null, "born_charges_e": null, "infrared_active_frequencies_cm-1": null, "permittivity_that_each_adds": null, "other_optical_frequencies_cm-1": null, "highest_polar_longitudinal_frequency_cm-1": null}, "structure": {"cell": {"a": 5.596, "c": 15.588}, "sites": [["Ag", "3a", 0, 0, 0], ["Bi", "3a", 0, 0, 0.2132], ["Bi", "3a", 0, 0, 0.7342], ["Rh", "3a", 0, 0, 0.5323], ["O", "9b", 0.0389, 0.3452, 0.1304], ["O", "9b", 0.0615, 0.6874, 0.2769]], "relaxed_in": "r²SCAN", "starting_structure": "a calculated one from the Alexandria database"}, "ground_state": {"method": "r²SCAN", "program": "dft", "energy_above_hull_meV_per_atom": 61, "magnetic_order": "none"}, "notes_on_the_results": {"notes": ["The k-mesh may be coarse for the vibrations. It wasn't refined further, since a small error in their forces would change the static permittivity by under 4%.", "The numbers that follow are only as calculated, and are too unsure to count as results. In r²SCAN the least direct gap is only 0.29 eV, under our limit of 0.3 eV, below which the response to a field may not be converged.", "Electronic permittivity ε∞, with the ions held: 22.40 in the plane of a and b and 13.16 along c, with a mean of 19.32. Well below the gap and above the vibrations, the mean gives a refractive index of 4.396, and the birefringence is 1.106, with the lower index for a field along c. The least direct gap is only 0.29 eV in r²SCAN, whose gaps are usually too narrow, and spin–orbit coupling is left out, so the electronic permittivity and the figures that follow from it may be far off.", "Born charges in e, as means over directions: Ag +1.42, Bi1 +4.61 (principal values +4.07, +4.88 and +4.88), Bi2 +4.98 (principal values +4.50, +4.50 and +5.94), Rh +0.38 (principal values −0.76, −0.76 and +2.65), O1 −2.07 (principal values −4.23, −1.02 and −0.96), O2 −1.73 (principal values −3.05, −1.64 and −0.49). For a shift and a field along c they are +1.54, +4.07, +5.94, +2.65, −2.64 and −2.09.", "Static permittivity, with the ions free and the cell held: 32.2 in the plane of a and b and 36.9 along c, with a mean of 33.8. Of the 14.4 that the ions add to the mean permittivity, 3.98 comes from the vibration at 125 cm⁻¹ (kinetic energy 38% Bi, 31% Rh and 29% O), 2.01 from that at 53 cm⁻¹ (72% Ag and 12% Bi) and 1.86 from that at 118 cm⁻¹ (59% Bi and 26% Ag). The polar vibrations' mean frequency, weighted by what each adds and taken over inverse squares, is 108 cm⁻¹.", "Optical vibrations at Γ, without the longitudinal shift, run from 53 to 558 cm⁻¹, and number 27. The lowest optical vibration's kinetic energy is 72% Ag and 12% Bi, and the highest one's 99% O. With the field that a long polar wave brings, the highest frequency in any direction is 563 cm⁻¹."]}, "run_times": {"this_property": ["r²SCAN DFPT Γ-point phonons, permittivity and Born charges with their ground state (10 atoms, 320 k-points, further k-points of its own for the field's response): 4.0 min on 16 vCPUs (Intel Xeon)."]}}